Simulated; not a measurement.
{"formula": "Ca2Pd4Ga3Sn", "space_group": "P-4m2", "property": "Bader charges", "method": {"name": "r²SCAN, with Bader's analysis of the density", "program": "our DFT code", "known_error": "In our tests on over 100 crystals, our DFT code's and VASP's mean charges of an element differed by 0.01 e in the median, and by about 0.3 e at most, in perchlorates, where our DFT code's match a calculation with all the electrons."}, "notes": ["Sites are numbered by element in the order of the structure's list, and are given only where an element's atoms differ by 0.05 e or more.", "A Bader charge is not an oxidation state: in a salt it's usually smaller, and in an alloy it also counts how the atoms share the space.", "Our own script averages the atoms' charges, and gives any maximum of the density on a bond between two like atoms of a non-metal or metalloid to those atoms.", "Electrons between the atoms, as in an electride, count as an atom's unless the density has a maximum there.", "The values leave out spin–orbit coupling."], "structure": {"cell": {"a": 4.327, "c": 10.49}, "sites": [["Ca", "2g", 0, 0.5, 0.2421], ["Pd", "1a", 0, 0, 0], ["Pd", "1b", 0.5, 0.5, 0], ["Pd", "2g", 0, 0.5, 0.6451], ["Ga", "1c", 0.5, 0.5, 0.5], ["Ga", "2g", 0, 0.5, 0.8793], ["Sn", "1d", 0, 0, 0.5]], "relaxed_in": "r²SCAN", "starting_structure": "a calculated one from the Alexandria database"}, "values": {"mean_charges_e": {"Ca": 1.46, "Pd": -0.93, "Ga": 0.2, "Sn": 0.21}, "charges_of_unlike_sites_e": {"Pd1": -0.75, "Pd2": -0.75, "Pd3": -1.11}, "mean_basin_volumes_Å3": {"Ca": 14.3, "Pd": 23.5, "Ga": 17.2, "Sn": 22.4}}, "ground_state": {"method": "r²SCAN", "program": "our DFT code", "energy_above_hull_meV_per_atom": 39, "magnetic_order": "none"}, "run_times": {"this_property": ["Our DFT code, r²SCAN single point with Bader charges (10 atoms, 432 k-points): 39 s on 4 vCPUs (AMD EPYC)."]}}